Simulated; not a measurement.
{"formula": "NaCuHg2F8", "space_group": "Cmmm", "property": "magnetic ordering temperature, exchange couplings and magnons", "method": {"name": "r²SCAN fit to collinear orders' energies, with a classical Monte Carlo", "program": "The DFT code and UppASD 6.0.2", "known_error": "Our tests had too few crystals with such spins to give its error."}, "notes": ["These values belong to the calculated collinear order, which may well not be the real one, and another order would have others.", "The couplings are from the energies of collinear orders, with the relaxed crystal held. 10 runs were made, in cells of up to 24 atoms. The k-meshes have 30 to 36 points.", "The Curie–Weiss temperature is much rougher than an ordering temperature, and can have the wrong sign where couplings compete.", "With the same couplings, quantum spins S would have mean-field and Curie–Weiss temperatures (S + 1)/S times as large as these classical ones.", "The values leave out spin–orbit coupling.", "The remaining notes are on the crystal's structure and ground state.", "r²SCAN can choose the wrong magnetic order, or give one to a crystal that really has none."], "caution": "Some of these results are doubtful; see the notes after them.", "structure": {"cell": {"a": 7.057, "b": 7.09, "c": 6.921}, "sites": [["Na", "2a", 0, 0, 0], ["Cu", "2d", 0, 0, 0.5], ["Hg", "4l", 0, 0.5, 0.2552], ["F", "4i", 0, 0.3044, 0], ["F", "4j", 0, 0.2706, 0.5], ["F", "8o", 0.1805, 0, 0.2968]], "relaxed_in": "r²SCAN", "starting_structure": "a calculated one from the Alexandria database"}, "values": {"neel_temperature_K": null}, "ground_state": {"method": "r²SCAN", "program": "dft", "energy_above_hull_meV_per_atom": 33, "magnetic_order": "antiferromagnetic"}, "notes_on_the_results": {"notes": ["This fit gave KCuF₃ five times its measured temperature, so with spins on Cu none of the figures below is given as a value.", "They are fitted to E = −Σ J e·e over pairs of unit vectors, so a positive J favours parallel spins. There are 4 couplings, out to 8.5 Å, which take in those of longer bonds. The fit has no separate term for one bond within that reach, at 7.09 Å, so its coupling is either missing or taken in by others. The fit misses the energies by 0.02 meV per spin, where those energies span 11 meV per spin. The spins are Cu 2.0 μB, by the orders' net moments.", "The chief couplings in meV, each with the first atom's number of such neighbours and how their spins lie: Cu–Cu −1.80 (4 at 5.00 Å, half opposed), −0.16 (2 at 6.92 Å, opposed), −3.71 (2 at 7.06 Å, opposed), +0.01 (8 at 8.54 Å, half opposed).", "All of one atom's couplings add up to: Cu +7.73 meV. In such a sum each counts as positive where it favours this order. In the model, parallel spins lie 11 meV per spin above this order, with the structure held.", "Cooled in UppASD, the model ends in a spiral or canted state, 0.45 meV per spin below this order. That gain is 10.4% of the cooled state's energy. In that state the Cu–Cu pairs at 5.00 Å that are parallel in this order have a mean cosine of −0.22, and the Cu–Cu pairs at 5.00 Å that are opposed in this order have a mean cosine of −0.24.", "In a classical Monte Carlo (UppASD) the cooled state orders at 12 K, against 33 K in mean field. That state isn't the collinear order that was calculated. The Curie–Weiss temperature is −57 K for these classical spins.", "The remaining notes are on the crystal's structure and ground state.", "Without a U, the gap in r²SCAN of a compound with moments on an open d shell can be several times too narrow."]}, "run_times": {"this_property": ["r²SCAN single point, 10 runs (24 atoms, spin-polarised): from 34 s to 50 s (both of those: 30 k-points) on 4 vCPUs (Intel Xeon), summing to 6.7 min.", "UppASD, classical Heisenberg Monte Carlo temperature scan with the model's ground state (2 spins and 16 couplings per cell, supercells of some thousands of spins): 43 s on 16 vCPUs (Intel Xeon).", "Together these used 38 vCPU-minutes."]}}